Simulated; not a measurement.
{"reaction": "Al(OEt)3 + H2S → Al(OEt)2(SH) + EtOH", "what": "Exchange of OEt in triethoxoaluminium with H2S, in the gas", "ligands": {"OEt": "ethoxo", "SH": "sulfanyl"}, "about": "Each species is calculated as one uncharged molecule in vacuum, in its lowest form found, whatever its form in a real solid, liquid or vapour. Molecules are chosen to fill series, and some have never been made.", "series": ["Exchange of OEt in M(OEt)3 with H2S, in the gas", "Exchange of X in AlX3 with H2S, in the gas", "Exchange of OEt in Al(OEt)3 with a co-reactant, in the gas"], "method": {"program": "The DFT code, in Gaussian basis sets, with all electrons and scalar relativity (X2C).", "structures": "Shapes, conformers and spins were searched with the learned potential OrbMol-v2. The lowest few of each spin were then relaxed in PBE0-D3(BJ), which also gave the harmonic vibrations. That used x2c-TZVPPall on C and H, and the energies' basis on other atoms.", "energies": "Single points on those structures, each with a search for lower electronic states, in x2c-TZVPPall (quadruple zeta from K on) with added diffuse functions, and with no counterpoise correction. Open shells are unrestricted, and so is a singlet where that lowers it. Each species has the spin that is lowest in ωB97M-V, which is the main method. ωB97M(2) is a double hybrid.", "CCSD(T)": "On restricted Hartree–Fock orbitals, in x2c-TZVPPall, plus MP2's change on going to x2c-QZVPPall with added diffuse functions. Hf to Hg instead have cc-pwCVTZ-PP and cc-pwCVQZ-PP, with core potentials. The valence is correlated, with any shells just under it, and the rest is frozen. It isn't extrapolated to a complete basis.", "thermal_terms": "An ideal gas at 1 bar, of rigid rotors with PBE0-D3(BJ)'s unscaled harmonic vibrations. The entropy of modes under about 100 cm⁻¹ is damped by Grimme's formula. Only one conformer counts, so entropies and free energies of floppy molecules are rough. All the methods share these terms, and the spin–orbit shift.", "charges_and_bond_orders": "Intrinsic charges and spin populations come from the DFT code's own form of intrinsic atomic orbitals, and bond orders are Wiberg–Mayer indices in similar orbitals.", "spin_orbit_coupling": "Only degenerate radicals' first-order lowering is counted, from their PBE0 orbitals, or for a free atom from the DFT code's built-in PBE atom."}, "check_against_measurements": "This reaction counts as unchecked, as the check had too few cases like it. On 30 measured exchange enthalpies (nearly all the mean, per ligand, of replacing all of a centre's halides, methyls or hydrides with HF or water), ωB97M-V is off by a mean of 5 kJ/mol (11%), and passes the marks that were set beforehand.", "check_of_the_search": "Of 139 random reactions that were searched again, with 2.5 times the effort and other random starts, 0 of 263 species and 2 of 32 saddles came out over 4 kJ/mol lower. The largest fall in a barrier was 41 kJ/mol (13%). The reaction enthalpies moved by a mean of 0.1 kJ/mol (0.04%). That leaves out 1 whose repeat hadn't ended.", "products_less_reactants": {"enthalpy_at_298_K_kJ_per_mol": {"ωB97M-V": 24.0, "PBE0-D3(BJ)": 15.4, "r²SCAN-D4": 22.1, "ωB97M(2)": 22.1, "CCSD(T)": 24.8}, "agreement": "The 5 values agree on its sign. They span 9 kJ/mol, or 39% of ωB97M-V's.", "its_parts_kJ_per_mol": {"ωB97M-V electronic energy": 16.6, "spin–orbit shift": 0.0, "PBE0-D3(BJ) zero-point energy": 9.6, "heating to 298 K": -2.2}, "PBE0-D3(BJ)_entropy_at_298_K_J_per_mol_K": 30, "ωB97M-V_Gibbs_energy_at_1_bar_kJ_per_mol": {"298 K": 15, "500 K": 7, "700 K": -2}, "D3(BJ)_dispersion's_part_of_PBE0's_value_kJ_per_mol": 2.1}, "barrier": {"path": "One step, in the reactant's spin, in which one molecule of the co-reactant binds to the centre, and passes a hydrogen to the leaving ligand's donor atom. No other mechanism was searched, and one may be faster. Any complex of the two reactants isn't calculated here. Where a Lewis acid meets a base such as NH3 or H2O, the barrier from their complex can be higher by 100 kJ/mol or more.", "search": "It's the lowest found in 48 tries with the learned potential OrbMol-v2, refined in PBE0-D3(BJ). Only the potential's own saddle, which lies close by, was followed downhill to both sides.", "check_against_measurements": "This kind of step is unchecked, as the check had no such case. A check on 9 measured activation energies (of β-hydride elimination from alkyls of B, Al and Ga, and of the decay of SiH4, Si2H6 and GeH4) missed its marks, as only 5 gave a saddle in PBE0. With ωB97M-V added for such saddles, 9 of the same cases give one, and ωB97M-V is off by a mean of 10 kJ/mol (6.3%), and most on Si2H6, whose saddle lies under its products. Its changes between like molecules are 83% off, and too few are clear for a verdict.", "notes": ["The saddle lies below the separate reactants, which first bind to each other.", "In enthalpy the saddle lies below the separate products, so parting those takes more than this barrier."], "from_the_separate_reactants_to_the_saddle_without_tunnelling": {"enthalpy_at_298_K_kJ_per_mol": {"ωB97M-V": -20.9, "PBE0-D3(BJ)": -38.0, "r²SCAN-D4": -39.6, "ωB97M(2)": -19.7, "CCSD(T)": -19.1}, "agreement": "The 5 values agree on its sign. They span 21 kJ/mol, or 98% of ωB97M-V's.", "its_parts_kJ_per_mol": {"ωB97M-V electronic energy": -17.9, "spin–orbit shift": 0.0, "PBE0-D3(BJ) zero-point energy": 1.1, "heating to 298 K": -4.1}, "PBE0-D3(BJ)_entropy_at_298_K_J_per_mol_K": -156, "ωB97M-V_Gibbs_energy_at_1_bar_kJ_per_mol": {"298 K": 26, "500 K": 58, "700 K": 90}, "D3(BJ)_dispersion's_part_of_PBE0's_value_kJ_per_mol": -14.7}, "saddle_in_PBE0-D3(BJ)": {"imaginary_wavenumber_cm⁻¹": 656, "breaking": [{"bond": "S–H", "length_Å": 1.511, "order": 0.64}, {"bond": "Al–O", "length_Å": 1.784, "order": 0.54}], "forming": [{"bond": "O–H", "length_Å": 1.407, "order": 0.26}, {"bond": "Al–S", "length_Å": 2.445, "order": 0.48}], "moving_hydrogen's_intrinsic_charge_e": 0.24, "centre's_intrinsic_charge_e": 1.31, "atoms_Å": "Al 0.000 0.000 0.000; C 2.324 -0.557 -2.373; C 2.497 0.551 -1.361; O 1.246 0.961 -0.840; H 1.682 -0.235 -3.194; H 3.292 -0.851 -2.786; H 1.878 -1.439 -1.907; H 3.144 0.215 -0.543; H 2.967 1.422 -1.825; C -1.815 0.673 -2.944; C -2.346 0.434 -1.546; O -1.469 -0.329 -0.770; H -0.880 1.238 -2.911; H -2.536 1.236 -3.541; H -1.621 -0.278 -3.443; H -2.555 1.399 -1.061; H -3.302 -0.098 -1.602; C 0.137 -3.468 0.328; C 0.198 -2.429 1.427; O 0.700 -1.206 0.963; H -0.225 -4.423 0.715; H 1.128 -3.626 -0.103; H -0.539 -3.142 -0.466; H -0.801 -2.300 1.863; H 0.852 -2.780 2.234; S -0.100 2.098 1.251; H 0.937 1.887 0.173; H 0.691 1.580 2.206"}}, "rates": {"method": "Transition-state theory for this one path, with no tunnelling or recrossing, for a free precursor molecule in 100 Pa of the co-reactant. It's capped where the step or its reverse would outrun the collisions of hard spheres 5 Å across. Where the two bind by over about 90 kJ/mol, most of the precursor can be held as their complex, and reacts more slowly than this. It's the forward rate alone, in the high-pressure limit, so a small molecule at a reactor's pressure can be far slower, and a surface far faster. The rates aren't checked against measurements, and an error of 10 kJ/mol changes one 8-fold at 300 °C. The methods share their entropies, whose error can be tenfold too, and isn't in the spread.", "200 °C": {"log10_of_the_rate_per_s": {"ωB97M-V": 4.1, "PBE0-D3(BJ)": 5.9, "r²SCAN-D4": 6.1, "ωB97M(2)": 3.9, "CCSD(T)": 3.9}, "spread_across_methods_in_powers_of_ten": 2.3, "in_ωB97M-V": {"set_by": "the saddle", "ΔH_kJ_per_mol": -20, "log10_of_the_prefactor_of_exp(−ΔH/RT)_per_s": 1.8}}, "300 °C": {"log10_of_the_rate_per_s": {"ωB97M-V": 3.7, "PBE0-D3(BJ)": 5.3, "r²SCAN-D4": 5.4, "ωB97M(2)": 3.6, "CCSD(T)": 3.6}, "spread_across_methods_in_powers_of_ten": 1.9, "in_ωB97M-V": {"set_by": "the saddle", "ΔH_kJ_per_mol": -19, "log10_of_the_prefactor_of_exp(−ΔH/RT)_per_s": 2.0}}, "400 °C": {"log10_of_the_rate_per_s": {"ωB97M-V": 3.5, "PBE0-D3(BJ)": 4.8, "r²SCAN-D4": 5.0, "ωB97M(2)": 3.4, "CCSD(T)": 3.4}, "spread_across_methods_in_powers_of_ten": 1.6, "in_ωB97M-V": {"set_by": "the saddle", "ΔH_kJ_per_mol": -18, "log10_of_the_prefactor_of_exp(−ΔH/RT)_per_s": 2.1}}}, "species": [{"species": "Al(OEt)3", "name": "triethoxoaluminium", "formula": "C6H15AlO3", "spin": "singlet", "starts_relaxed": {"by the learned potential": 48, "by DFT, until clearly higher": 3}, "in_PBE0-D3(BJ)": {"bonds_to_the_centre": [{"ligand": "OEt", "count": 3, "distances_Å": {"Al–O": 1.681}, "bond_order": 0.79, "relaxed_force_constant_N_per_m": 406, "ligand's_intrinsic_charge_e": -0.49}], "angles_degrees": {"O–Al–O": [120]}, "centre's_charge_e": {"intrinsic": 1.46, "Bader": 2.52}, "dipole_moment_D": 0.33, "highest_filled_level_eV": -7.86, "orbital_gap_eV": 7.45, "zero_point_energy_kJ_per_mol": 557.6, "entropy_at_298_K_J_per_mol_K": 498, "strongest_harmonic_infrared_bands_[cm⁻¹,km/mol]": [[775, 151], [1177, 171], [1206, 842], [3014, 214], [3122, 184]], "atoms_Å": "Al 0.000 0.000 0.000; C 3.051 0.035 -1.474; C 2.392 1.256 -0.869; O 0.999 1.114 -0.765; H 2.645 -0.167 -2.467; H 4.129 0.186 -1.570; H 2.886 -0.842 -0.844; H 2.826 1.460 0.117; H 2.590 2.134 -1.493; C -2.267 0.768 -2.423; C -2.496 0.953 -0.939; O -1.670 0.118 -0.168; H -1.240 1.032 -2.688; H -2.941 1.404 -3.002; H -2.446 -0.270 -2.711; H -2.333 2.003 -0.668; H -3.535 0.716 -0.689; C -0.558 -3.284 0.720; C 0.101 -2.293 1.655; O 0.665 -1.209 0.963; H -0.961 -4.133 1.278; H 0.164 -3.663 -0.006; H -1.382 -2.811 0.181; H -0.630 -1.936 2.390; H 0.904 -2.784 2.214"}}, {"species": "H2S", "name": "hydrogen sulfide", "formula": "H2S", "smiles": "S", "spin": "singlet"}, {"species": "Al(OEt)2(SH)", "name": "diethoxo(sulfanyl)aluminium", "formula": "C4H11AlO2S", "spin": "singlet", "starts_relaxed": {"by the learned potential": 52, "by DFT, until clearly higher": 3}, "in_PBE0-D3(BJ)": {"bonds_to_the_centre": [{"ligand": "OEt", "count": 2, "distances_Å": {"Al–O": 1.681}, "bond_order": 0.78, "relaxed_force_constant_N_per_m": 403, "ligand's_intrinsic_charge_e": -0.49}, {"ligand": "SH", "count": 1, "distances_Å": {"Al–S": 2.174}, "bond_order": 1.02, "relaxed_force_constant_N_per_m": 227, "ligand's_intrinsic_charge_e": -0.28}], "angles_degrees": {"O–Al–O": [122], "O–Al–S": [119, 120]}, "centre's_charge_e": {"intrinsic": 1.25, "Bader": 2.44}, "dipole_moment_D": 1.23, "highest_filled_level_eV": -7.56, "orbital_gap_eV": 6.95, "zero_point_energy_kJ_per_mol": 396.6, "entropy_at_298_K_J_per_mol_K": 464, "strongest_harmonic_infrared_bands_[cm⁻¹,km/mol]": [[695, 131], [1173, 144], [1206, 579], [3018, 69], [3123, 95]], "atoms_Å": "Al 0.000 0.000 0.000; C 1.258 -0.944 3.385; C 1.321 0.273 2.490; O 0.207 0.329 1.636; H 1.288 -1.861 2.793; H 2.104 -0.956 4.077; H 0.335 -0.941 3.967; H 1.329 1.184 3.098; H 2.257 0.265 1.917; C -3.218 -0.599 0.828; C -2.812 0.344 -0.283; O -1.503 0.105 -0.735; H -3.153 -1.636 0.493; H -4.247 -0.405 1.141; H -2.569 -0.472 1.698; H -3.484 0.227 -1.139; H -2.905 1.382 0.058; S 1.720 -0.556 -1.209; H 0.959 -0.668 -2.311"}}, {"species": "EtOH", "name": "ethanol", "formula": "C2H6O", "smiles": "CCO", "spin": "singlet"}], "run_times": ["search over shapes, conformers and spins, with the learned potential OrbMol-v2, 4 runs (3 to 25 atoms): 17 to 221 s each on 4 vCPUs (AMD EPYC, Intel Xeon).", "PBE0-D3(BJ) relaxations and vibrations, in the DFT code, 2 runs (19 to 25 atoms): 182 to 287 s each on 8 vCPUs (AMD EPYC).", "single points in four functionals, with PBE0's charges and bond orders, in the DFT code, 2 runs (19 to 25 atoms): 103 to 148 s each on 8 vCPUs (AMD EPYC).", "PBE0-D3(BJ) relaxations and vibrations, in the DFT code, 2 runs (3 to 9 atoms): 8 to 13 s each on 4 vCPUs (AMD EPYC).", "single points in four functionals, with PBE0's charges and bond orders, in the DFT code, 2 runs (3 to 9 atoms): 10 to 28 s each on 4 vCPUs (AMD EPYC).", "CCSD(T) in a triple-zeta basis, and MP2 in a quadruple-zeta one, in the DFT code, 2 runs (25 to 28 atoms): 25 to 37 s each on one H200.", "CCSD(T) in a triple-zeta basis, and MP2 in a quadruple-zeta one, in the DFT code (3 atoms): 7 s on 4 vCPUs (AMD EPYC).", "CCSD(T) in a triple-zeta basis, and MP2 in a quadruple-zeta one, in the DFT code (19 atoms): 350 s on 16 vCPUs (AMD EPYC).", "CCSD(T) in a triple-zeta basis, and MP2 in a quadruple-zeta one, in the DFT code (9 atoms): 7 s on 8 vCPUs (AMD EPYC).", "search for the saddle point, with the learned potential OrbMol-v2 (28 atoms): 1,170 s on 4 vCPUs (AMD EPYC).", "PBE0-D3(BJ) saddle search and vibrations, in the DFT code (28 atoms): 127 s on 16 vCPUs (AMD EPYC).", "single points in four functionals, with PBE0's charges and bond orders, in the DFT code (28 atoms): 106 s on 16 vCPUs (AMD EPYC)."]}